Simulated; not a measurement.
{"formula": "Al8SbAs7", "space_group": "F-43m", "property": "a dopant's or impurity's charge states, levels and formation energy", "of": {"defect": "interstitial K"}, "series": ["Guests between the atoms in Al8SbAs7 (F-43m)", "K between the atoms in different crystals"], "results": {"r²SCAN": {"method": {"name": "r²SCAN supercell at one k-point, searched from several starting structures in PBEsol, corrected for its size, and set against HSE06's band edges, with the energies of the states that are stable or nearly so from a larger supercell of 128 atoms at four k-points", "program": "VASP 6.6.1 for the supercells and the alignment of the band edges, and our DFT code for the host's permittivities, gap in HSE06 and competing phases, with our own scripts for the search, the relaxations and the size correction", "known_error": "As it's run here, against 10 measured levels of interstitials (all in Si or Ge), this method was 0.08 eV off on average, or 7% of the gap (18% at worst), where guessing mid-gap is 27% off. Any that it didn't find in the gap (2) count as at its edge. That passed our mark. The tests of the method as it's run here weren't blind: the calculation, and our rules for which values count, were refined after results on those cases had been seen, though nothing was fitted to them. Formation energies were checked only for 8 interstitial 3d metals in Si, and were 0.43 eV (16%) from measured ones on average, and mostly too low.", "formation_energies": "They are VASP's, all shifted by under 0.01 eV, which is our DFT code's difference from it on single points at a charge of +1, each with its own elements. That is because VASP's PAW files here are lighter."}, "values": {"host_band_gap_in_HSE06_eV": 1.65, "stable_charges": [1, 0], "transition_levels": [{"charges": "+1/0", "rests_on": "a hydrogen-like model with r²SCAN's band mass", "above_valence_band_eV": 1.62, "below_conduction_band_eV": 0.03, "kind": "shallow donor"}], "formation_energy_with_fermi_level_at_valence_band_top_eV": {"+1": 2.45, "0": 4.07}, "formation_energy_with_fermi_level_in_mid_gap_eV": 3.27, "growth_for_these_energies": {"favours_the_defect": "most", "chemical_potentials_from_elements_at_0_K_eV": {"K": -0.95}, "in_equilibrium_with": ["the phases into which the crystal would decompose, in its place", "elemental Al", "solid AlSb from the Materials Project", "solid K₂Al₂Sb₃ from the Materials Project"]}}, "bader_charges": {"method": "Bader's partition of r²SCAN's density in our DFT code, on VASP's structures and spins, in units of e. They are usually much smaller than formal charges.", "by_the_cell's_charge": {"+1": {"guest": 0.59, "nearest_neighbours": [{"element": "Al", "count": 4, "mean_charge": 1.98, "in_the_perfect_crystal": 2.09}, {"element": "As", "count": 6, "mean_charge": -2.02, "in_the_perfect_crystal": -2.09}]}}}, "second_code": {"method": "Our DFT code repeated the stable states in r²SCAN as single points on VASP's structures and spins, with its own PAW files and its own energies of the elements. It then searched each for a lower electronic state, with the spin free and the atoms held. The structures, the band edges, any change in a larger supercell and any hydrogen-like estimate are taken from the first calculation, so those aren't checked.", "formation_energy_from_the_elements_in_mid_gap": {"VASP_eV": 2.32, "dft_eV": 2.32, "difference_as_percent": 0.0}, "search_by_charge": {"+1": "It found no state more than 0.05 eV lower."}}}, "HSE06": {"method": {"name": "HSE06 supercell at one k-point, with the atoms relaxed from where r²SCAN left them after a search in PBEsol, and corrected for its size, with r²SCAN's changes of energy in a larger supercell of 128 atoms at four k-points", "program": "Our DFT code, after the semilocal runs in VASP 6.6.1, with our own scripts for the search, the relaxations and the size correction", "known_error": "As it's run here, against 9 measured levels of interstitials (all in Si or Ge), this method was 0.13 eV off on average, or 12% of the gap (28% at worst), where guessing mid-gap is 26% off. Any that it didn't find in the gap (2) count as at its edge. That missed our pass mark, since it lacked over a fifth of the levels. It gave no value for 1 more. The tests of the method as it's run here weren't blind: the calculation, and our rules for which values count, were refined after results on those cases had been seen, though nothing was fitted to them."}, "values": {"host_band_gap_eV": 1.66, "stable_charges": [1, 0], "transition_levels": [{"charges": "+1/0", "rests_on": "a hydrogen-like model with r²SCAN's band mass", "above_valence_band_eV": 1.63, "below_conduction_band_eV": 0.03, "kind": "shallow donor"}]}}, "DD-RSH-CAM": {"method": {"name": "DD-RSH-CAM supercell at one k-point, with the atoms relaxed from where r²SCAN left them after a search in PBEsol, and corrected for its size, with r²SCAN's changes of energy in a larger supercell of 128 atoms at four k-points", "program": "Our DFT code, after the semilocal runs in VASP 6.6.1, with our own scripts for the search, the relaxations and the size correction", "known_error": "As it's run here, against 9 measured levels of interstitials (all in Si or Ge), this method was 0.23 eV off on average, or 20% of the gap (54% at worst), and mostly too high, where guessing mid-gap is 26% off. Any that it didn't find in the gap (2) count as at its edge. That missed our pass mark, since it lacked over a fifth of the levels. It gave no value for 1 more. The tests of the method as it's run here weren't blind: the calculation, and our rules for which values count, were refined after results on those cases had been seen, though nothing was fitted to them."}, "values": {"host_band_gap_eV": 1.78, "stable_charges": [1, 0], "transition_levels": [{"charges": "+1/0", "rests_on": "a hydrogen-like model with r²SCAN's band mass", "above_valence_band_eV": 1.75, "below_conduction_band_eV": 0.03, "kind": "shallow donor"}]}}}, "agreement": "The functionals r²SCAN, HSE06 and DD-RSH-CAM agree that this defect can turn positive (a donor level), and that it is stable at a charge of +1 and 0. A level counts here however deep it is, and needn't dope the crystal. The one level that can be compared is (+1/0): r²SCAN, HSE06 and DD-RSH-CAM make it shallow by the same hydrogen-like model, and differ by under 1% of the gap. These results aren't independent: the hybrids start from r²SCAN's structures and spins, or from each other's, and try no other charge, and r²SCAN takes HSE06's band edges.", "formation_energy_from_the_elements_in_mid_gap": {"about": "The guest comes from its element at 0 K, and any atom that it replaces returns to its own, so no compound limits their chemical potentials. The Fermi level is in the middle of HSE06's gap, and each method has its own lowest charge there. The elements have r²SCAN's structures and magnetic orders in each method, but for weak moments and moves worth under 0.05 eV, and any change that r²SCAN found in a larger supercell is added in each. Unless it's noted otherwise, the r²SCAN and rev-vdW-DF2 values are VASP's, shifted by our DFT code's difference from it on single points in r²SCAN. The HSE06 value comes from the same code and supercells as its levels, with no dispersion forces. The rev-vdW-DF2 value comes from single points in VASP on r²SCAN's structures and spins, at each charge within 0.5 eV of the lowest in r²SCAN. HSE06's and rev-vdW-DF2's formation energies haven't been checked against measurements.", "r²SCAN": {"program": "VASP, shifted towards our DFT code", "charge": 1, "energy_eV": 2.32}, "HSE06": {"program": "our DFT code", "charge": 1, "energy_eV": 2.47, "by_charge_with_fermi_level_at_valence_band_top_eV": {"+1": 1.64}}, "rev-vdW-DF2": {"program": "VASP, shifted towards our DFT code", "charge": 1, "energy_eV": 2.18}, "agreement": {"on_the_sign": "they agree", "spread_eV": 0.29, "spread_as_percent_of_the_mean_size": 12}}, "explaining_quantities": {"about": "These are for the first supercell, and the charges that came out stable, except those whose energy is only an estimate. Each functional relaxes from the last one's structure, and stops once it's predicted to gain under 8 meV more (16 in r²SCAN, after its first step), so distances may be a few hundredths of an Å off its own minimum, or still the last one's. One k-point can split bonds that should be equal, by as much as 6% for a soft centre in a narrow gap, and so a splitting of that size doesn't show a real distortion. A guest's move off its site may be false too. Orbitals are Kohn–Sham ones at the supercell's one k-point, which misses the band edges, and count from that functional's own valence-band top with no correction for the cell's charge, so they aren't transition levels. The nearest atoms needn't all be bonded.", "host_band_edges_on_r²SCAN's_structure_with_the_mean_potentials_aligned": {"r²SCAN": {"valence_band_top_eV": 0.0, "conduction_band_bottom_eV": 1.37}, "HSE06": {"valence_band_top_eV": -0.25, "conduction_band_bottom_eV": 1.4}}, "host_static_permittivity_in_r²SCAN_principal_values": [10.5, 10.5, 10.5], "r²SCAN": {"moments_and_shares": "within VASP's atomic spheres", "by_charge": {"+1": {"nearest_atoms_Å": {"Al": [2.74, 2.74, 2.74, 2.75], "As": [2.94, 2.94, 2.94, 2.95, 2.95, 2.95]}, "largest_move_of_a_host_atom_Å": 0.26, "the_cell's_moment_μB": 0, "highest_filled_orbital": {"eV": -0.19, "percent_on_the_guest": 0}, "lowest_empty_orbital": {"eV": 1.89, "percent_on_the_guest": 10}}}}, "HSE06": {"moments_and_shares": "Hirshfeld's and Voronoi's, in our DFT code", "by_charge": {"+1": {"nearest_atoms_Å": {"Al": [2.74, 2.74, 2.74, 2.75], "As": [2.94, 2.94, 2.94, 2.94, 2.94, 2.94]}, "largest_move_of_a_host_atom_Å": 0.26, "the_cell's_moment_μB": 0, "highest_filled_orbital": {"eV": -0.21, "percent_on_the_guest": 0}, "lowest_empty_orbital": {"eV": 2.19, "percent_on_the_guest": 2}}}}, "DD-RSH-CAM": {"moments_and_shares": "Hirshfeld's and Voronoi's, in our DFT code", "by_charge": {"+1": {"nearest_atoms_Å": {"Al": [2.74, 2.74, 2.74, 2.74], "As": [2.94, 2.94, 2.94, 2.94, 2.94, 2.94]}, "largest_move_of_a_host_atom_Å": 0.26, "the_cell's_moment_μB": 0, "highest_filled_orbital": {"eV": -0.22, "percent_on_the_guest": 0}, "lowest_empty_orbital": {"eV": 2.3, "percent_on_the_guest": 2}}}}}, "structure": {"host": {"relaxed_in": "r²SCAN", "relaxed_by": "our DFT code", "cell": {"a": 11.485}, "sites": [["Al", "16e", 0.13, 0.13, 0.13], ["Al", "16e", 0.6246, 0.6246, 0.6246], ["Sb", "4a", 0, 0, 0], ["As", "4b", 0.5, 0.5, 0.5], ["As", "24g", 0.5005, 0.25, 0.25]], "starting_structure": "an ordered model of a disordered alloy, made by putting other elements into a structure from the Materials Project or the Crystallography Open Database and relaxing it with the learned potential PET-OMat"}, "defect_in_r²SCAN": {"supercell_vectors_Å": [[0.0, 11.485, 0.0], [-11.485, 0.0, 0.0], [0.0, 0.0, 11.485]], "the_16_nearest_atoms_from_the_guest_by_charge_Å": {"+1": [["Al", -1.59, -1.58, -1.57], ["Al", 1.58, 1.59, -1.58], ["Al", 1.57, -1.59, 1.59], ["Al", -1.59, 1.58, 1.59], ["As", -0.01, 0.0, -2.94], ["As", -0.01, 2.94, 0.01], ["As", 2.94, 0.0, 0.01], ["As", -0.01, -2.95, 0.01], ["As", -0.01, -0.01, 2.95], ["As", -2.95, 0.0, 0.01], ["Al", 4.39, 1.39, 1.4], ["Al", 4.39, -1.4, -1.39], ["Al", 1.39, -1.4, -4.39], ["Al", -1.4, 4.39, -1.39], ["Al", -1.4, 1.39, -4.39], ["Al", 1.39, 4.39, 1.4]]}}}, "notes": {"on all the methods": ["Charges from +1 to −1 were calculated, in a supercell of 64 atoms whose images lie 11.5 Å apart. There, at one mean-value k-point, away from Γ, VASP relaxed 46 defect structures with PBEsol, and then, with r²SCAN, the best at each charge that the defect held. A relaxation stops, often at its first step in the second functional, once it is predicted to gain under 4 meV more in the first or 8 meV in the second (16 after its first step), and that gain is counted. One that runs out of steps may have up to 50 meV left. The size correction (after Kumagai and Oba) uses a static permittivity of 10.5. Of the structures in PBEsol, 24 began from random places, at a charge of +1. An earlier best structure at each such charge was also relaxed further in PBEsol, towards a tolerance of 0.2 meV. Where PBEsol left other forms near the best there, the lowest few were relaxed in r²SCAN too. That stage found no clearly lower state that is counted.", "Only its likeliest places and some random ones were calculated, so a lower one may have been missed.", "A guest that takes a host atom's site, and leaves that atom between the others, can count as this defect too, but the search often misses such forms. The values aren't compared with those of the two as separate defects, which may cost less.", "Only the nearest neighbours are listed, so longer bonds may be left out.", "Every value leaves out spin–orbit coupling, which in r²SCAN narrows the host's gap by 0.13 eV (9%).", "The host was relaxed with its symmetry kept. On a coarser k-mesh that both codes took, VASP's gap with the supercell's PAW files differs from our DFT code's in HSE06 by +0.020 eV (+1.2%), and in DD-RSH-CAM by +0.085 eV (+4.8%). The conduction-band bottom is set by our DFT code's gap, so depths below it from VASP's cells would change by as much against VASP's own.", "DD-RSH-CAM's share of exact exchange comes from the electronic permittivity in r²SCAN, and wasn't made self-consistent. Fitted to the screening in the random-phase approximation on r²SCAN's bands, its inverse range is 1.18 Å⁻¹.", "The search can still miss a lower structure. In 91 settled defects of a random sample, twelve further random starting structures at each charge that they held lowered the least energy at some Fermi level by over 0.1 eV in 11, in r²SCAN's first supercell. The median of those falls was 0.4 eV (17% of the gap), and the largest 1.9 eV. Counting unstable charges too, 27 of 424 states fell by over 0.1 eV. This record's search had one more round than was tested there, and how often that still misses a structure wasn't measured.", "To scale any error here, 0.1 eV is 6% of this crystal's gap in HSE06. The tests and other runs of ours that the methods' notes cite mostly used earlier builds of the programs."], "on r²SCAN": ["Aligned by the mean electrostatic potential, HSE06's valence-band top lies 0.25 eV below r²SCAN's, and its conduction-band bottom 0.03 eV above r²SCAN's, whose gap is 1.37 eV with the supercell's settings. Unless it is said below, a deep level stays put while those edges move, so its depth changes by that edge's shift.", "With r²SCAN, VASP also relaxed the states that are stable or nearly so in a larger supercell, of 128 atoms whose images lie 16.2 Å apart, and corrected them likewise. That changed their energies by −0.01 eV at +1. In that cell they and the perfect crystal were last relaxed with four k-points in place of one, which by itself changed their energies by up to 0.01 eV. The results include those changes, while the structures are the first cell's. Any other charge takes the change of the nearest one that was repeated. Counting from the valence-band top, the first cell alone gave (+1/0) shallow, about 0.034 eV from the conduction-band bottom by a hydrogen-like model.", "The level (+1/0) is shallow: no deeper state of its electron was found by a search that began in PBEsol, and a hydrogen-like model with a calculated band mass of 0.28 free-electron masses binds it by roughly 0.034 eV.", "At a charge of +1, it has 4 Al at 2.74 Å and 6 As at 2.95 Å.", "These energies put the crystal 20 meV per atom above its competing phases of other formulas, which is within the functional's error, so it is taken as level with them, which narrows the chemical potentials' range or fixes them. From its element at 0 K, whatever else that would form, it costs 0.95 eV less.", "The chemical potentials rest on energies at 0 K in r²SCAN, by our DFT code, of the elements, the host and any competing phases, each relaxed within its symmetry and searched for lower magnetic states in small cells. Those phases were picked from lists of known and predicted crystals by earlier calculations and learned potentials' estimates, so one may have been missed. Unmeasured cells that seem to be only the host with a little of the guest weren't counted."], "on HSE06": ["Our DFT code then relaxed the perfect cell and two of the defect's structures in HSE06, on the same lattice. The perfect cell's atoms moved by up to 0.01 Å, which gained 0.00 eV, and the defect's structures were given the same moves beforehand. The valence-band top and the gap of 1.66 eV are HSE06's by our DFT code for the crystal's own cell, whose atoms were relaxed likewise, but on a k-mesh and with its symmetry kept. That widened the gap by 0.01 eV.", "At each structure's end our DFT code searched for a lower electronic state, with the net spin free. The atoms were held in that search, so it can miss a state that is lower only once they have moved. For the states that count it found none more than 0.03 eV lower.", "With r²SCAN, VASP also relaxed the states that are stable or nearly so in a larger supercell, of 128 atoms whose images lie 16.2 Å apart, and corrected them likewise. That changed their energies by −0.01 eV at +1. In that cell they and the perfect crystal were last relaxed with four k-points in place of one, which by itself changed their energies by up to 0.01 eV. HSE06 wasn't run in that cell, and its energies at those charges are given the same changes. Any other charge takes the change of the nearest one that was repeated.", "As the Fermi level rises through the gap, the defect's charge goes from +1 to 0. (+1/0) is shallow: no deeper state of its electron was found, and a hydrogen-like model with a calculated band mass of 0.28 free-electron masses binds it by roughly 0.034 eV. No negative state was found to be stable in the gap.", "Counting from the valence-band top, the study from r²SCAN's energies, in HSE06's gap of 1.65 eV on r²SCAN's structure, has (+1/0) shallow, about 0.034 eV from the conduction-band bottom by a hydrogen-like model.", "At a charge of +1, it has 4 Al at 2.74 Å and 6 As at 2.94 Å.", "In HSE06 some of the charge is in a band at a charge of 0, so that state is left out.", "The defect's own relaxation in HSE06 gained 0.02 eV at +1.", "These further numbers aren't settled. A state at a charge of 0 isn't counted, since some of the charge is in a band. If it is counted, then by HSE06's own states, at +1 and 0, (+1/0) lies 0.15 eV inside the conduction band. The energy of so spread an electron depends on the cell. At its one k-point, the perfect crystal's lowest empty level lies 0.49 eV above the conduction-band bottom, and the electron gains up to 0.09 eV by exchange with itself.", "A shallow level's depth isn't the hybrid's own, since the model takes the mass and permittivity that the study in r²SCAN used."], "on DD-RSH-CAM": ["Our DFT code then relaxed the perfect cell and two of the defect's structures in DD-RSH-CAM, on the same lattice. The perfect cell's atoms moved by up to 0.01 Å, which gained 0.00 eV, and the defect's structures were given the same moves beforehand. The valence-band top and the gap of 1.78 eV are DD-RSH-CAM's by our DFT code for the crystal's own cell, whose atoms were relaxed likewise, but on a k-mesh and with its symmetry kept. That hardly changed the gap. DD-RSH-CAM's share of exact exchange falls from 100% at short range to 12% at long range, which is the inverse of the crystal's electronic permittivity, and is half way between at 0.4 Å.", "At each structure's end our DFT code searched for a lower electronic state, with the net spin free. The atoms were held in that search, so it can miss a state that is lower only once they have moved. For the states that count it found none more than 0.03 eV lower.", "With r²SCAN, VASP also relaxed the states that are stable or nearly so in a larger supercell, of 128 atoms whose images lie 16.2 Å apart, and corrected them likewise. That changed their energies by −0.01 eV at +1. In that cell they and the perfect crystal were last relaxed with four k-points in place of one, which by itself changed their energies by up to 0.01 eV. DD-RSH-CAM wasn't run in that cell, and its energies at those charges are given the same changes. Any other charge takes the change of the nearest one that was repeated.", "As the Fermi level rises through the gap, the defect's charge goes from +1 to 0. (+1/0) is shallow: no deeper state of its electron was found, and a hydrogen-like model with a calculated band mass of 0.28 free-electron masses binds it by roughly 0.034 eV. No negative state was found to be stable in the gap.", "Counting from the valence-band top, the study from r²SCAN's energies, in HSE06's gap of 1.7 eV, has (+1/0) shallow, about 0.034 eV from the conduction-band bottom by a hydrogen-like model.", "At a charge of +1, it has 4 Al at 2.74 Å and 6 As at 2.94 Å.", "In DD-RSH-CAM some of the charge is in a band at a charge of 0, so that state is left out.", "The defect's own relaxation in DD-RSH-CAM gained 0.02 eV at +1.", "These further numbers aren't settled. A state at a charge of 0 isn't counted, since some of the charge is in a band. If it is counted, then by DD-RSH-CAM's own states, at +1 and 0, (+1/0) lies 0.04 eV inside the conduction band. The energy of so spread an electron depends on the cell. At its one k-point, the perfect crystal's lowest empty level lies 0.48 eV above the conduction-band bottom, and the electron gains up to 0.19 eV by exchange with itself.", "A shallow level's depth isn't the hybrid's own, since the model takes the mass and permittivity that the study in r²SCAN used."]}, "run_times": ["HSE06 single point, with a search for lower states, in our DFT code (64 atoms): 121 s on 8 vCPUs (AMD EPYC).", "HSE06 relaxation, with a search for lower states, in our DFT code, 3 runs (64 to 65 atoms): 130 to 363 s each on 8 vCPUs (AMD EPYC, Intel Xeon).", "HSE06 band edges of the host in our DFT code (16 atoms): 17 s on 16 vCPUs (AMD EPYC).", "HSE06 relaxation of the host's own cell in our DFT code (16 atoms): 30 s on 8 vCPUs (AMD EPYC).", "HSE06 band edges of the host in our DFT code (16 atoms): 30 s on 8 vCPUs (AMD EPYC).", "DD-RSH-CAM single point, with a search for lower states, in our DFT code (64 atoms): 166 s on 8 vCPUs (AMD EPYC).", "DD-RSH-CAM relaxation, with a search for lower states, in our DFT code, 3 runs (64 to 65 atoms): 114 to 436 s each on 8 vCPUs (AMD EPYC, Intel Xeon).", "DD-RSH-CAM band edges of the host in our DFT code (16 atoms): 21 s on 16 vCPUs (AMD EPYC).", "DD-RSH-CAM relaxation of the host's own cell in our DFT code (16 atoms): 45 s on 8 vCPUs (AMD EPYC).", "HSE06 single point of a reference in our DFT code (1 atoms): 9 s on 8 vCPUs (AMD EPYC).", "r²SCAN single point, with a search for lower states, in our DFT code, 2 runs (64 to 65 atoms): 60 to 97 s each on 8 vCPUs (Intel Xeon).", "r²SCAN single point of a reference in our DFT code (1 atoms): 6 s on 8 vCPUs (Intel Xeon)."]}